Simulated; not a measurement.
{"step": "O–H → H on another O, sought towards the channel's middle, in a cell of charge +1", "site": "one of the stack's own O atoms", "place": "4.0 Å into the amorphous In₃GaZn₂O₈ from interface 1, amorphous In₃GaZn₂O₈ under amorphous HfO₂", "stack": "amorphous HfO₂ on amorphous In₃GaZn₂O₈", "series": ["a proton's hop in amorphous In₃GaZn₂O₈, towards the channel's middle, in a stack of amorphous HfO₂ on amorphous In₃GaZn₂O₈, by its depth at interface 1, amorphous In₃GaZn₂O₈ under amorphous HfO₂"], "model": "The clean cell has 260 atoms and is 11.0 × 11.0 Å in the plane. It repeats 14 Å of amorphous In₃GaZn₂O₈ and 12 Å of amorphous HfO₂, with no vacuum. The periodic stack has 14 Å of amorphous In₃GaZn₂O₈ and 12 Å of amorphous HfO₂, with two abrupt interfaces and no hydrogen. Both glasses were melted and quenched together, with walls to keep their cations from mixing, on the learned potential NEP89, and then annealed on the learned potential PET-MAD, while a restraint kept the layers from polarising along the normal. This one was chosen from 8 that r²SCAN relaxed, by their energies, gaps, built-in fields and odd coordinations. It was quenched as InGaZnO₄, and In then replaced half of the Ga, evenly in depth and on the sites with more neighbours. r²SCAN aged it by keeping whichever of 812 local disturbances lowered it, and relaxed its atoms and its period at a fixed area. The glass rearranged on that replacement, with atoms moving by up to 2.3 Å, so a site may have other neighbours than in the InGaZnO₄ stack. The disorder of so small a cell leaves a built-in field of about 0.4 V/nm in the amorphous In₃GaZn₂O₈, in r²SCAN. It is one model of many possible local structures.", "method": "Plane-wave PAW DFT in our DFT code, with waves that fade out about a cutoff of 510 eV and end at 561, the one k-point (¼, ¼, ¼) and 0.01 eV of Gaussian smearing. A model of springs sketched routes for this step, with its possible partners and the sides from which they meet. A learned potential followed those, and proposed 3 routes. The meta-GGA r²SCAN took a single point at each one's top, and relaxed the ends of each, with all atoms free in a fixed lattice. It ran a climbing-image nudged elastic band of five inner images on 2 of them, and the one with about the lowest top is given, with a preference for the named bonds and for low ends. The screened hybrid HSE06 then relaxed that route's ends and band again. The values in the double range-separated hybrid HISS are single points on HSE06's structures. A charge's periodic images are removed by this study's own solution of Komsa and Pasquarello's model for layered dielectrics. A band edge is the bulk's in the same functional, lined up by the potential in its layer. Every functional's start, top and end were solved with a search for lower electronic states. This is one step at one site of one model, and another mechanism can be lower. The energies have no vibrations, tunnelling or temperature.", "known_errors": "Against 10 measured activation energies of H₂'s reaction with dangling bonds and of the H's loss, with zero-point terms, HSE06 was 0.35 eV off on average (16% of their size). That missed our marks, but beat predicting no change between like cases. The others' mean misses were: HISS 0.36 eV (17%), r²SCAN 0.39 eV (18%). At the Si and Ge of a channel, its barriers counted from H₂ in the gas were on average 0.33 eV too low (21%), and its energies to free an H atom 0.48 eV too high (18%). Some of the measured barriers count from H₂ dissolved in the oxide, which could move that first error by 0.1 eV (6%) either way. Those are all in Si, SiGe, SiC or SiO₂, and no other material's, passivant's or step's energy was checked. In 162 cases drawn at random, a wider search from another seed found a top over 0.1 eV lower in r²SCAN for 11, by up to 1.05 eV (65% of its barrier). In 124 cases, VASP's r²SCAN barrier on the same structures differed by 0.01 eV on average (0.9%).", "notes": ["In r²SCAN another route's end, with the products placed otherwise, lies 0.11 eV under this one's, so the barrier from there is that much higher.", "The two paths differ in whether In5–O260 changes, so some of the functionals' spread may come from that."], "conventions": "The reaction energy is the end's less the start's. Each is this route's own local minimum, with the reactants or the products side by side, and their lowest form can lie well under it. Atoms keep their numbers in the clean stack, but for added ones and the site's own H, which follow those, and z runs across the layers. Each near atom is given in one periodic image, so a bond may cross the cell's edge. An IAO charge is an atom's charge in our DFT code's intrinsic atomic orbitals. This thin cell's gap is wider than the bulk's, so it can hold a carrier on atoms that it would leave in a thick layer.", "bonds_in_HSE06": {"broken": ["In3–O101", "In5–O191", "In26–O211", "O249–H261"], "formed": ["In3–O78", "In5–O249", "In5–O260", "O101–H261"]}, "barrier_eV": {"HSE06": 0.21, "HISS": 0.28, "r²SCAN": 0.22}, "reverse_barrier_eV": {"HSE06": 0.47, "HISS": 0.5, "r²SCAN": 0.44}, "reaction_energy_eV": {"HSE06": -0.26, "HISS": -0.22, "r²SCAN": -0.22}, "agreement_of_the_functionals": {"spread_of_the_barrier": "0.07 eV, or 33% of HSE06's barrier", "all_give_the_reaction_energy_one_sign": true}, "paths": {"HSE06": {"distance_along_it_angstrom": [0.0, 0.54, 1.22, 1.57, 2.02, 2.53, 2.97], "uncorrected_energy_eV": [0.0, 0.07, 0.2, 0.21, 0.19, -0.19, -0.24], "lengths_angstrom": {"In3–O78": [2.65, 2.49, 2.29, 2.22, 2.18, 2.17, 2.17], "In3–O101": [2.15, 2.22, 2.48, 2.7, 2.87, 3.03, 3.15], "In5–O191": [2.27, 2.39, 2.58, 2.67, 2.78, 2.77, 2.72], "In5–O249": [2.93, 2.74, 2.54, 2.45, 2.34, 2.22, 2.23], "In5–O260": [2.57, 2.42, 2.28, 2.24, 2.2, 2.22, 2.24], "In26–O211": [2.48, 2.57, 2.67, 2.71, 2.8, 2.85, 2.89], "O101–H261": [2.39, 2.04, 1.62, 1.5, 1.23, 0.99, 0.97], "O249–H261": [0.97, 0.97, 1.0, 1.03, 1.19, 1.72, 1.92]}}, "r²SCAN": {"distance_along_it_angstrom": [0.0, 0.44, 0.94, 1.4, 1.87, 2.37, 2.94], "uncorrected_energy_eV": [0.0, 0.04, 0.15, 0.22, 0.23, -0.1, -0.21], "lengths_angstrom": {"In3–O78": [2.58, 2.48, 2.35, 2.25, 2.19, 2.18, 2.19], "In3–O101": [2.17, 2.23, 2.38, 2.65, 2.89, 2.95, 3.17], "In5–O191": [2.31, 2.37, 2.47, 2.56, 2.68, 2.69, 2.64], "In5–O249": [2.94, 2.8, 2.64, 2.52, 2.41, 2.25, 2.25], "In26–O211": [2.49, 2.55, 2.62, 2.69, 2.78, 2.82, 2.86], "O101–H261": [2.37, 2.08, 1.74, 1.55, 1.38, 1.01, 0.98], "O249–H261": [0.97, 0.97, 0.99, 1.02, 1.09, 1.62, 1.95]}}}, "hydrogen's_vibrations_in_r²SCAN": {"moving_atoms_with_all_others_held": ["H261"], "harmonic_modes_per_cm": {"start": [600, 854, 3546], "top": [1040, 1138, 1704], "end": [578, 1082, 3393]}, "note": "The top's unstable mode needs atoms that are held here, so it isn't among these, and the top's zero-point term keeps a mode too many.", "zero_point_energy_to_add_eV": {"barrier": {"H": -0.069, "D": -0.049}, "reverse_barrier": {"H": -0.073, "D": -0.051}, "reaction_energy": {"H": 0.003, "D": 0.002}}}, "rates": {"about": "Estimates as (kT/h) exp(−barrier/kT), with any zero-point term above, and with no entropy or tunnelling. They are for atoms that already lie as at that end, so the supply of a reactant isn't in them. A barrier under 0.15 eV has none, nor has a path with no top between its ends, or an end that is held or that lies over a dip. The isotope ratio is from the harmonic partition functions of the modes above. An error of 0.1 eV is a factor of 18 at 125 °C, and of 6 at 400 °C.", "forward at 125 °C": {"log10_per_second": {"HISS": 10.2, "r²SCAN": 11.0}, "spread_in_decades": 0.8, "rate_over_that_with_D_for_every_moving_H": 2.0}, "forward at 400 °C": {"log10_per_second": {"HISS": 11.6, "r²SCAN": 12.0}, "spread_in_decades": 0.4, "rate_over_that_with_D_for_every_moving_H": 1.5}, "reverse at 125 °C": {"log10_per_second": {"HSE06": 7.9, "HISS": 7.5, "r²SCAN": 8.3}, "spread_in_decades": 0.8, "rate_over_that_with_D_for_every_moving_H": 2.0}, "reverse at 400 °C": {"log10_per_second": {"HSE06": 10.2, "HISS": 10.0, "r²SCAN": 10.4}, "spread_in_decades": 0.4, "rate_over_that_with_D_for_every_moving_H": 1.5}}, "electrons_in_HSE06": {"gap of amorphous In₃GaZn₂O₈, eV": 2.26, "start": {"iao_charges": {"H261": 0.37, "O101": -1.01, "O249": -0.85}}, "top": {"iao_charges": {"H261": 0.36, "O101": -1.04, "O249": -0.9}}, "end": {"iao_charges": {"H261": 0.36, "O101": -0.92, "O249": -0.95}}}, "ends_in_HSE06": {"start": [{"atom": "H261", "bonds_angstrom": {"O249": 0.967}}, {"atom": "O101", "bonds_angstrom": {"Zn45": 1.88, "In22": 2.046, "In3": 2.146}, "bond_angles_degrees": [96.3, 118.7, 133.1]}, {"atom": "O249", "bonds_angstrom": {"H261": 0.967, "Zn42": 2.103, "In3": 2.133, "In2": 2.297}, "bond_angles_degrees": [87.2, 100.2, 104.2, 106.5, 124.7, 136.0]}], "end": [{"atom": "H261", "bonds_angstrom": {"O101": 0.972}}, {"atom": "O101", "bonds_angstrom": {"H261": 0.972, "Zn45": 1.951, "In22": 2.113}, "bond_angles_degrees": [98.9, 118.9, 126.9]}, {"atom": "O249", "bonds_angstrom": {"In3": 2.089, "Zn42": 2.122, "In5": 2.23, "In2": 2.265}, "bond_angles_degrees": [81.6, 89.6, 93.2, 95.0, 98.3, 165.6]}]}, "near_atoms_in_HSE06_angstrom": {"start": {"H261": [-0.99, -0.21, 0.32], "O249": [-0.55, 0.3, 1.02], "O101": [0.8, -0.69, -1.19], "In3": [1.44, -0.46, 0.85], "Zn42": [-1.59, 1.98, 0.32], "In22": [-0.42, 0.42, -2.41], "O235": [-2.03, 0.74, -1.17], "Zn48": [-0.99, -2.71, 0.9], "O80": [0.94, -2.38, 1.36], "O105": [2.24, 1.5, 1.18], "Zn45": [2.46, -1.26, -1.86], "In5": [0.86, 2.6, 2.14], "O260": [-0.1, 3.32, -0.13], "O66": [-2.16, -2.45, -0.62], "O90": [-1.45, -1.78, 2.67], "In2": [-1.09, 0.19, 3.25], "O218": [-1.16, 2.24, 2.46], "O188": [3.42, -0.77, 0.19], "O123": [0.83, 2.08, -2.8], "O78": [0.87, -0.61, 3.43], "In4": [-3.52, -0.79, -0.92], "O68": [3.28, 0.64, -2.25], "O69": [-1.19, -0.93, -3.77], "O236": [2.54, -3.24, -1.15], "O191": [2.14, 1.98, 3.91], "In26": [3.91, 2.18, 2.53], "O211": [4.54, 2.72, 0.2]}, "top, those over 0.1 Å from the start": {"H261": [0.0, 0.0, 0.0], "O249": [-0.17, 0.45, 0.91], "O101": [0.67, -0.68, -1.15], "In3": [1.7, -0.49, 1.34], "Zn42": [-1.65, 1.81, 0.3], "O235": [-2.08, 0.76, -1.26], "Zn48": [-0.92, -2.61, 0.83], "O105": [2.41, 1.54, 1.28], "Zn45": [2.4, -1.22, -1.71], "In5": [0.74, 2.55, 1.79], "O90": [-1.39, -1.72, 2.61], "O218": [-1.24, 2.16, 2.4], "In26": [3.92, 2.24, 2.72]}, "end, those over 0.1 Å from the start": {"H261": [0.27, -0.38, -0.55], "O249": [-0.06, 0.54, 1.1], "O101": [0.57, -0.7, -1.42], "In3": [1.74, -0.44, 1.49], "Zn42": [-1.61, 1.77, 0.32], "In22": [-0.56, 0.58, -2.66], "Zn48": [-0.94, -2.61, 0.88], "O105": [2.49, 1.59, 1.33], "Zn45": [2.45, -1.19, -1.64], "In5": [0.72, 2.52, 1.77], "In2": [-1.03, 0.26, 3.13], "O218": [-1.35, 2.29, 2.36], "O78": [0.97, -0.66, 3.51], "O69": [-1.25, -0.88, -3.89], "O191": [2.14, 1.97, 4.02], "In26": [3.93, 2.25, 2.81], "O211": [4.58, 2.81, 0.05]}}, "other_routes_in_r²SCAN": ["Its top lies 0.28 eV over the given one's."], "run_times": ["r²SCAN relaxation in our DFT code (260 atoms): 135 s on 16 vCPUs (AMD EPYC).", "r²SCAN single point with a search for lower states in our DFT code, 4 runs (260 to 261 atoms): 209 to 316 s each on 32 vCPUs (AMD EPYC).", "sketches of the reaction's routes from a model of springs: 5 s on 2 vCPUs (AMD EPYC).", "searches for saddles and their ends with a learned potential, and not DFT (261 atoms): 20 s on one shared H100.", "r²SCAN single point in our DFT code, 3 runs (261 atoms): 108 to 136 s each on 16 vCPUs (AMD EPYC).", "r²SCAN relaxation of a reaction's end in our DFT code, 6 runs (261 atoms): 199 to 423 s each on 16 vCPUs (AMD EPYC).", "r²SCAN elastic band in our DFT code, 2 runs (261 atoms): 908 to 1,060 s each on 32 vCPUs (AMD EPYC).", "HSE06 relaxation in our DFT code (260 atoms): 35 s on one H200.", "HSE06 single point with a search for lower states in our DFT code (260 atoms): 1,199 s on 32 vCPUs (AMD EPYC).", "HSE06 relaxation of a reaction's end in our DFT code (261 atoms): 30 s on one H200.", "HSE06 relaxation of a reaction's end in our DFT code (261 atoms): 27 s on one H100.", "HSE06 elastic band in our DFT code (261 atoms): 124 s on one H100.", "HSE06 single point with a search for lower states in our DFT code (261 atoms): 66 s on one H200.", "HSE06 single point with a search for lower states in our DFT code, 2 runs (261 atoms): 65 to 68 s each on one H100.", "HISS single point with a search for lower states in our DFT code (261 atoms): 127 s on one H200.", "HISS single point with a search for lower states in our DFT code (260 atoms): 1,479 s on 32 vCPUs (AMD EPYC).", "HISS single point with a search for lower states in our DFT code, 2 runs (261 atoms): 82 to 85 s each on one H100.", "r²SCAN displacements of hydrogen in our DFT code, 3 runs (261 atoms): 359 to 376 s each on 16 vCPUs (AMD EPYC)."]}